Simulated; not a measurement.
{"formula": "AgBiO2", "space_group": "P6_3/mmc", "property": "refractive index and optical absorption", "method": {"name": "r²SCAN by independent particles, moved to HSE06's gap, without excitons, local fields, phonons or spin–orbit coupling", "program": "dft", "known_error": "In our tests on 54 crystals with direct gaps over 1.2 eV, it missed the refractive index measured below the gap by 3% on average, while Abbe numbers were about a quarter too high, and absorption near the edge was often only half the measured."}, "notes": ["If p, d or f levels of Bi form a band edge, spin–orbit coupling mixes them, which can brighten a weak or forbidden transition, though not one that parity forbids, and can shrink the spread between polarisations.", "The onsets share the error of HSE06's gap. In our tests on 56 compounds of Tl, Pb or Bi, HSE06 without spin–orbit coupling missed the measured gap by 0.5 eV on average, and was usually too wide.", "Coordinates of k are in the reciprocal axes of the conventional cell.", "The remaining notes are on the crystal's structure and ground state.", "r²SCAN puts Cu's and Ag's filled d levels too high, so such a compound's gap is typically 0.8 to 1.5 eV too narrow, and can close.", "With spin–orbit coupling a gap in r²SCAN is usually too narrow, so it needn't be nearer the real one than the gap without."], "caution": "Some of these results are doubtful; see the notes after them.", "structure": {"cell": {"a": 3.652, "c": 12.726}, "sites": [["Ag", "2c", "1/3", "2/3", 0.25], ["Bi", "2a", 0, 0, 0], ["O", "4f", "1/3", "2/3", 0.0882]], "relaxed_in": "r²SCAN", "starting_structure": "a calculated one from the Alexandria database"}, "values": {"refractive_index_at_long_wavelengths": 2.39, "electronic_permittivity": 5.69, "refractive_index_at_589_nm": 2.55, "refractive_index_at_589_nm_by_polarisation": {"across c": 2.63, "along c": 2.37}, "birefringence_at_long_wavelengths": 0.181, "birefringence_at_589_nm": 0.261, "abbe_number": null, "onset_of_direct_absorption_at_1_per_μm_eV": 3.1, "onset_above_band_gap_eV": 1.45, "onset_of_direct_absorption_at_10_per_μm_eV": 3.2, "direct_absorption_at_589_nm_per_μm": 0, "efficiency_of_an_ideal_solar_cell_0.5_μm_thick_by_direct_absorption_percent": 1.8}, "ground_state": {"method": "r²SCAN", "program": "dft", "energy_above_hull_meV_per_atom": 102, "magnetic_order": "none"}, "notes_on_the_results": {"notes": ["Every transition is moved up by 0.73 eV, which makes the least direct gap 2.69 eV, as in HSE06. The band gap in HSE06 is 1.65 eV, and without phonons nothing is absorbed between the two.", "The transition across r²SCAN's least direct gap, at a point near k = (0.37, 0, 0), is forbidden or nearly so: its Kane energy 2|p|²/m is under 0.01 eV. The first transition at that point whose mean Kane energy is 1 eV or more lies 0.44 eV higher.", "Direct absorption that is under 1 per μm, but can still matter in a thick piece, begins at the least direct gap of 2.69 eV.", "Some polarisation reaches 1 per μm at 3.10 eV, and at 3.25 eV all of them do, a spread of 0.15 eV. By axis, it is first reached at 3.10 eV across c and 3.25 eV along c.", "Up to 10 eV, the mean ε₂, smoothed by 0.1 eV, has peaks of 4.5 at 3.7 eV and 8.7 at 5.3 eV.", "The mean index rises by 0.1546 from 656 to 486 nm, for an Abbe number of 10.0, which doesn't count, since the crystal absorbs at or near those wavelengths.", "Sunlight (AM1.5G) offers 24.1 mA/cm² above the band gap of 1.65 eV, of which a film 500 nm thick on a mirror, with no reflection at its front, absorbs 1.5 by direct transitions. With only the radiative loss of a perfect absorber with that gap, a film's efficiency would be 1.8%. With so indirect a gap a real film also absorbs with a phonon's help, as silicon does, and could be far more efficient.", "Spin–orbit coupling, which is left out, narrows the least direct gap by 0.22 eV, and may move the onsets by as much. A solar cell's efficiency could be far from this one.", "The remaining notes are on the crystal's structure and ground state.", "Another structure of this formula, one from the Materials Project in space group P2_1/m, lies 89 meV per atom below the crystal."]}, "run_times": {"this_property": ["HSE06 single point with band energies (8 atoms, 192 k-points, bands at 5 k-points): 24 s on 16 vCPUs (AMD EPYC).", "r²SCAN single point with independent-particle optics (8 atoms, 300 k-points, 76 bands, k·p interpolation between the k-points): 42 s on 4 vCPUs (AMD EPYC).", "r²SCAN single point with independent-particle optics (8 atoms, 300 k-points, 1 k-point for the optics, 14 empty bands): 9 s on 4 vCPUs (AMD EPYC).", "Together these used 9.8 vCPU-minutes."]}}